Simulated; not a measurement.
{"film": "amorphous In–Ga–Zn oxide (In:Ga:Zn = 2:3:1)", "defect": "one added O", "series": "Added O atoms in amorphous In–Ga–Zn oxide (In:Ga:Zn = 2:3:1), from site to site", "method": "Plane-wave PAW DFT in our DFT code, at the one k-point (¼, ¼, ¼) and at the film's own fixed lattice. r²SCAN found the structures, with the middle of a smooth cutoff at 330 eV in the searches and then at 540 eV. HSE06, DD-PBE0 and HISS are single points at those structures, at 510 eV. DD-PBE0 has 1/ε∞ = 0.282 of exact exchange, by the film's calculated ε∞, and HISS is a double range-separated hybrid. An even number of electrons was relaxed without spin, and then tested for a lower magnetic state in r²SCAN, but in the hybrids only at a peroxide's saddles with a narrow gap. \"HSE06, relaxed\" is no single point, but has each structure converged again in HSE06. At each charge DFT relaxed starting structures about the site. Where a first round of those gave a form of the wanted sort, with an even number of electrons, a learned potential proposed more. The lowest form of that sort was taken, which needn't be the lowest in the cell. Where hops were searched, it then settled, step by step, into any lower minimum that it reaches with its charge kept, either over less than 0.2 eV or, if that minimum is no hop away, by a way no higher than its lowest hop. The film wasn't annealed about it. At −2 the added O is an oxide ion like the rest, and is taken to be the one that is left over when all O are matched to the perfect film's sites by the least movement. At 0 two O are bonded, as a peroxide. The first starts lay within about 3.5 Å of the chosen O, and were followed wherever they relaxed to. The charge −1, which has one hole within 4.2 Å of the added O, was searched from their forms. A single hole counts as trapped if two atoms have at least 0.45 of its spin in r²SCAN, by Hirshfeld's moments. r²SCAN tends to spread a hole, and to distort the film too little about it. It may find none where a hybrid would, and the hybrids' single points may bind one too weakly. That, or a missed form, would make the correlation energy U too low. So a hole was also relaxed in HSE06 directly, with the metals pushed back from one O near the defect, and the spin set there. It began from r²SCAN's lowest minimum, or from the form with no hole, and r²SCAN's starts may include its result. In \"HSE06, relaxed\", levels and comparisons between sites take the lower of the two forms, unless that hole went over 4.2 Å away. Where it's over 0.1 eV the lower, those comparisons leave out the other methods' values that involve this charge, as a film's means always do. They leave out those values in every method where HSE06's hole didn't stay at the defect, and r²SCAN's lies over 0.2 eV above one that spread or went elsewhere. A formation energy has the Fermi level at the same method's conduction edge, counts O from ½O₂ at rest, and has Kumagai and Oba's correction for a charge's images. A level (q/q′) is the Fermi level at which those charges' lowest forms tie. Unless they say otherwise, levels are counted from the same method's conduction edge in the perfect cell, with its atoms at rest, so a positive one is in the band. The valence edge is that cell's highest filled level, and a level under it means that the holes would rather be in the band. Two charges' forms may lie at different places, and what is calculated from both then includes the energy of that move. The edges are from a 2×2×2 mesh through Γ. Electrons that spread over more than a quarter of the atoms are the band's, and give no value. Atoms' charges and spins, lengths and harmonic wavenumbers are r²SCAN's, the last with all but the defect's own atoms held. A free energy adds the ideal gases, those atoms' modes and an O₂'s spin states, less the chosen O's three modes for each O of the film that those atoms include or replace, and no other change in the film's vibrations or edges. To see whether the glass itself had relaxed, each of r²SCAN's forms was undone and relaxed, which can miss a gain. A form one hop away wasn't, and may include one. It's the end of a hop that was recorded, and others may end lower. In, Ga and Zn count as bonded to O, F or N within 2.65, 2.35 and 2.5 Å, and to Cl within 0.35 more. Two anions are bonded within 2.1 Å, or 2.3 with Cl. A metal's count of O leaves out an added O₂. Its bond to O is broken or made if it passes that length by 0.15 Å on both sides. Coordinates are in Å from the middle of the defect's anions, or from the O that has most of a lone hole, as are a form's distances to the chosen site and to other forms. The film's change leaves out any atom that is added or taken out, with its bonds.", "film's_making": "The film is modelled by 8 cubic, periodic and stoichiometric cells of 174 atoms, with no surface and no hydrogen of their own. A learned potential cooled each from a melt, at 10 K/ps from 1,900 to 700 K, at no pressure. r²SCAN relaxed the cells to zero pressure, though a cube keeps a shear stress of about 1 GPa, and aged them: it put a vacancy (neutral, and +2) or a proton at each O, or a hydride beside each metal atom, relaxed, undid that and relaxed again, and kept any form that was over 0.04 eV lower with no O–O or metal–metal bond. A wider search can still find lower ones. A sputtered or ALD film isn't made so, and its structure may differ.", "known_errors": "At 30 sites of ten such defects in three compositions, r²SCAN's search was repeated with up to twice the starts and other random shakes. Of their 55 forms, 51 kept their energy within 0.05 eV. The other four differed by 0.3 to 0.5 eV (20 to 35% of r²SCAN's mean gap), two each way, so a search can miss a lower form. In cells four times as large, relaxed again in r²SCAN at the lower cutoff and with no new search, 55 formation energies moved by 0.13 eV, and 39 levels by 0.12 (root mean squares; both about 9% of that gap). Those of charged added O, of two holes and of two trapped electrons moved by up to 0.5. At the same structures, 16 r²SCAN levels differed in VASP by 0.04 eV, and 47 formation energies by 0.08 (root mean squares; 3 and 6% of that gap). From each method's conduction edge, 27 two-electron levels of added O, and of N, F or Cl in an O's place, lay on average 0.60 eV higher in r²SCAN than in the RPA with G₀W₀'s edge, and 0.42 higher in HSE06 (20 and 14% of G₀W₀'s gap). DD-PBE0's and HISS's differed from the RPA's by 2 and 4% of it (root mean squares).", "lab_check": "No energy or level of this defect in an amorphous film was compared with a measurement, so those and their trends with composition are unchecked. We found no sound measured energy of a peroxide of In, Ga or Zn. In crystals, the enthalpies of making Li₂O₂, SrO₂ and BaO₂ from their metals' oxides and O₂ were compared with measured ones, at 298 K and with r²SCAN's harmonic modes. HSE06's were too high by 0.29 eV for each added O (a root mean square; 49% of their size), which misses our bar of 0.2 eV, DD-PBE0's by 49%, HISS's by 41% and r²SCAN's by 27%. HSE06's changes between metals were off by 17% of the measured changes, within our bar of 50%. HSE06's gap of amorphous InGaZnO₄ is 21% under measured ones, and DD-PBE0's and HISS's are 8 to 9% over.", "cell": {"atoms": "In24 Ga36 Zn12 O102", "side_Å": 12.95, "film's_density_g/cm³": 5.81}, "site": "cell 3, site 127, an O that was chosen at random, apart from its cell's others", "cell's_gap_eV": {"r²SCAN": 1.6, "HSE06": 2.73, "DD-PBE0": 3.75, "HISS": 3.66, "HSE06, relaxed": 2.84}, "calculated_static_permittivity_in_the_correction": 12.9, "charges": [{"charge": "0", "starting_structures": "54", "it_is": "a peroxide ion", "bonds": ["O–O at 1.479 Å"], "its_anions": [{"atom": "O", "its_metals_(and_how_many_O_each_has)": "Ga at 1.93 Å (5 O), In at 2.18 Å (6 O), In at 2.41 Å (6 O)", "Bader_charge_e": -0.76}, {"atom": "O", "its_metals_(and_how_many_O_each_has)": "Ga at 2.04 Å (5 O), Ga at 2.25 Å (6 O)", "Bader_charge_e": -0.69}], "from_the_chosen_site_Å": 3.56, "film's_change": {"furthest_move": "O by 0.31 Å"}, "atoms_within_3.5_Å_xyz": "O 0.65 -0.15 0.33; O -0.65 0.15 -0.33; Ga 1.32 1.63 0.66; Ga -0.88 -0.79 -2.12; In -0.60 -0.39 2.38; In 1.51 -2.14 0.12; O -0.05 -2.37 -1.20; O 0.12 1.65 2.09; Ga -1.12 2.19 -1.16; O 0.99 2.46 -0.97; O -0.94 1.01 -2.69; O 0.35 -2.40 1.97; O -2.60 -0.09 1.83; O -2.79 1.66 -0.44; O 2.98 0.32 -1.46; O -2.60 -1.50 -1.69", "its_own_atoms'_wavenumbers_cm⁻¹": [883, 610, 367, 309, 274, 242], "formation_energy_eV": {"r²SCAN": 0.85, "HSE06": 1.07, "DD-PBE0": 1.07, "HISS": 1.07, "HSE06, relaxed": 1.06}, "to_add_for_a_free_energy_eV": {"against": "0.2 bar of O₂"}}, {"charge": "−1", "starting_structures": "7, of which 4 spread the hole over many atoms", "its_anions": [{"atom": "O", "its_metals_(and_how_many_O_each_has)": "Ga at 1.95 Å (5 O), Ga at 1.95 Å (5 O), Zn at 1.98 Å (4 O)", "Bader_charge_e": -1.05, "spin": 0.44}], "atoms_with_at_least_0.1_of_the_hole's_spin": [{"atom": "O", "its_metals_(and_how_many_O_each_has)": "Ga at 1.96 Å (5 O), Zn at 2.04 Å (4 O), Ga at 2.07 Å (5 O)", "Bader_charge_e": -1.04, "spin": 0.47, "is_the_defect's_own_atom": false}, {"atom": "O", "its_metals_(and_how_many_O_each_has)": "Ga at 1.95 Å (5 O), Ga at 1.95 Å (5 O), Zn at 1.98 Å (4 O)", "Bader_charge_e": -1.05, "spin": 0.44, "from_the_first_Å": 2.26, "is_the_defect's_own_atom": true}], "from_the_chosen_site_Å": 5.4, "film's_change": {"furthest_move": "O by 0.81 Å", "move_over_0.5_Å": "4 O and 1 Zn", "bonds_broken": "2 Zn–O", "bonds_made": "2 Zn–O"}, "atoms_within_3.5_Å_xyz": "O 0.00 0.00 0.00; Ga 1.45 -1.12 0.66; Ga -1.34 -1.06 0.93; Zn 0.03 1.21 -1.56; O -1.58 -1.27 -1.00; O 0.19 -1.42 2.13; O 1.60 -1.75 -1.19; O -0.58 2.64 -0.36; O -2.09 0.32 1.94; O 2.60 0.05 1.50; Zn -0.12 -2.10 -2.15; In -2.28 2.09 0.85; O -1.14 0.62 -2.99; O 1.74 1.82 -2.09; Ga -2.71 0.03 -2.14", "formation_energy_eV": {"r²SCAN": -0.12, "HSE06": 0.13, "DD-PBE0": -0.28, "HISS": -0.17, "HSE06, relaxed": 0.09}, "of_which_the_images'_correction_in_r²SCAN_eV": 0.08, "the_hole_as_it_relaxed_in_HSE06_directly,_with_that_method's_lengths_and_spins": {"its_anions": [{"atom": "O", "its_metals_(and_how_many_O_each_has)": "Ga at 1.94 Å (5 O), Ga at 1.95 Å (5 O), Zn at 1.99 Å (4 O)", "spin": 0.44}], "atoms_with_at_least_0.1_of_the_hole's_spin": [{"atom": "O", "its_metals_(and_how_many_O_each_has)": "Ga at 1.95 Å (5 O), Zn at 2.04 Å (4 O), Ga at 2.10 Å (5 O)", "spin": 0.5, "is_the_defect's_own_atom": false}, {"atom": "O", "its_metals_(and_how_many_O_each_has)": "Ga at 1.94 Å (5 O), Ga at 1.95 Å (5 O), Zn at 1.99 Å (4 O)", "spin": 0.44, "from_the_first_Å": 2.22, "is_the_defect's_own_atom": true}], "from_the_chosen_site_Å": 5.41, "from_the_other_charges'_forms_Å": {"0": 6.1, "−2": 0.2}, "film's_change": {"furthest_move": "O by 0.80 Å", "move_over_0.5_Å": "4 O and 1 Zn", "bonds_broken": "2 Zn–O", "bonds_made": "2 Zn–O"}, "formation_energy_eV": {"HSE06, relaxed": 0.09}}}, {"charge": "−2", "starting_structures": "39", "it_is": "an oxide ion", "its_anions": [{"atom": "O", "its_metals_(and_how_many_O_each_has)": "Ga at 1.85 Å (5 O), Ga at 1.90 Å (5 O), Zn at 1.93 Å (4 O)", "Bader_charge_e": -1.31}], "from_the_chosen_site_Å": 5.4, "film's_change": {"furthest_move": "O by 0.86 Å", "move_over_0.5_Å": "4 O and 1 Zn", "bonds_broken": "2 Zn–O", "bonds_made": "2 Zn–O"}, "atoms_within_3.5_Å_xyz": "O 0.00 0.00 0.00; Ga 1.32 -1.08 0.71; Ga -1.46 -0.99 0.71; Zn -0.11 1.14 -1.56; O 0.05 -1.40 2.16; O -1.99 -1.40 -1.08; O 1.42 -1.98 -1.19; O -0.73 2.66 -0.46; O -2.22 0.33 1.81; O 2.54 0.07 1.49; Zn -0.39 -2.05 -2.11; O 1.55 1.85 -2.17; In -2.43 2.12 0.75; O -1.32 0.59 -3.00; Ga 1.90 1.54 2.42", "its_own_atoms'_wavenumbers_cm⁻¹": [662, 525, 290], "highest_filled_Kohn–Sham_level,_where_it's_over_the_valence_edge_and_lies_at_the_defect,_from_the_conduction_edge_eV": {"r²SCAN": -1.11, "HSE06": -2.24, "DD-PBE0": -3.25, "HSE06, relaxed": -2.33}, "formation_energy_eV": {"r²SCAN": -1.27, "HSE06": -1.33, "DD-PBE0": -2.17, "HISS": -2.1, "HSE06, relaxed": -1.42}, "of_which_the_images'_correction_in_r²SCAN_eV": 0.37, "to_add_for_a_free_energy_eV": {"against": "0.2 bar of O₂", "100 °C": 0.4}}], "between_the_charges'_forms_in_r²SCAN_Å": {"0 and −1": 6.1, "0 and −2": 6.1, "−1 and −2": 0.2}, "levels_from_the_conduction_edge_eV": {"(0/−2)": {"r²SCAN": -1.06, "HSE06": -1.2, "DD-PBE0": -1.62, "HISS": -1.58, "HSE06, relaxed": -1.24}, "(0/−1)": {"r²SCAN": -0.97, "HSE06": -0.94, "DD-PBE0": -1.35, "HISS": -1.24, "HSE06, relaxed": -0.96}, "(−1/−2)": {"r²SCAN": -1.16, "HSE06": -1.46, "DD-PBE0": -1.89, "HISS": -1.92, "HSE06, relaxed": -1.52}}, "those_levels_over_the_valence_edge_eV": {"(0/−2)": {"r²SCAN": 0.53, "HSE06": 1.53, "DD-PBE0": 2.12, "HISS": 2.08, "HSE06, relaxed": 1.6}, "(0/−1)": {"r²SCAN": 0.63, "HSE06": 1.79, "DD-PBE0": 2.4, "HISS": 2.42, "HSE06, relaxed": 1.88}, "(−1/−2)": {"r²SCAN": 0.44, "HSE06": 1.27, "DD-PBE0": 1.85, "HISS": 1.73, "HSE06, relaxed": 1.33}}, "correlation_energy_U,_the_second_electron's_level_less_the_first's_eV": {"r²SCAN": -0.19, "HSE06": -0.52, "DD-PBE0": -0.54, "HISS": -0.68, "HSE06, relaxed": -0.55}, "stablest_of_these_charges_at_the_conduction_edge,_before_any_hop": {"r²SCAN": "−2", "HSE06": "−2", "DD-PBE0": "−2", "HISS": "−2", "HSE06, relaxed": "−2"}, "those_methods_agree_on_it": true, "note_on_the_runs": "A run of rough relaxations has up to four, with the time of all and the steps of the longest.", "run_times": ["rough r²SCAN relaxations of a search, in our DFT code, 37 runs (174 to 175 atoms): 115 to 2,054 s each on 4 vCPUs (AMD EPYC, Intel Xeon).", "relaxations with a learned potential, and not DFT, 2 runs (175 atoms): 8 to 10 s each on one shared H100.", "r²SCAN relaxation and single point, in our DFT code, 6 runs (174 to 175 atoms): 163 to 517 s each on 8 vCPUs (AMD EPYC, Intel Xeon).", "single points in HSE06, DD-PBE0, HISS, with the search for lower states, in our DFT code, 4 runs (174 to 175 atoms): 39 to 112 s each on one H100.", "HSE06 relaxation and single point, in our DFT code, 5 runs (174 to 175 atoms): 25 to 54 s each on one H100.", "r²SCAN force constants by finite differences, in our DFT code, 3 runs (174 to 175 atoms): 174 to 488 s each on 8 vCPUs (AMD EPYC).", "the molecule O₂ in each method, in our DFT code (2 atoms): 42 s on one H200.", "rough r²SCAN relaxations of a search, in our DFT code (174 atoms): 38 s on 8 vCPUs (AMD EPYC).", "single points in r²SCAN, HSE06, DD-PBE0, HISS, with the search for lower states, in our DFT code (174 atoms): 139 s on one H100.", "single points in HSE06, with the search for lower states, in our DFT code (174 atoms): 41 s on one H100."]}